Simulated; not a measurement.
{"material": "amorphous Dy₀.₉Al₀.₁O₀.₉₁N₀.₃₉ on GaN", "family": "amorphous insulators on GaN and silicon carbide", "design": {"channel": "GaN", "host": "Dy", "guest": "Al", "share": 0.1, "nitrogen": 0.3}, "what": "one periodic stack of amorphous Dy₀.₉Al₀.₁O₀.₉₁N₀.₃₉ and GaN(0001), with two interfaces", "formula": "Al5Dy42Ga120H18N141O48", "method": "Quenched from the melt with the learned potential PET-MAD, and partly relaxed in r²SCAN (our DFT code) with the channel's inner planes held. The barriers use this stack's line-up, HSE06 edges for the channel, and dielectric-dependent PBE0 edges for the vibrating glass. The channel is two mirrored halves, whose backs are capped with hydrogen and face each other across a gap.", "check_against_measurements": {"summary": "Barriers for holes were compared with 18 photoemission values from three groups, mostly of simple oxides on GaN. A change of insulator within one group's values was 0.63 eV off, against 1.03 eV for predicting no change, but among the metal oxides alone it was hardly better than predicting no change. Barriers for electrons failed the same check (1.6 eV off, no better than no change), and oxynitrides, the interface's own dipole and the other properties are unchecked.", "properties": {"barrier for holes": {"bar": "missed, with an error in a change of 0.63 eV, where 0.5 was allowed and predicting no change gives 1.03", "least_change_taken_as_resolved": "0.65 eV"}}, "failed": {"barrier for electrons": "an error in a change of 1.63 eV, against a bar of 0.50 and 1.60 for predicting no change"}}, "known_limit": "Against 12 measured cases on GaN and SiC, ten of this method's conduction edges were within about 0.8 eV, as often high as low. MgO's was about 3 eV too low, and that of an oxide of Al and Ti 1.5 eV too high. So a change in the barrier for electrons between insulators was no better than predicting none. Where our DFT code holds a lanthanide's 4f shell in the core, it uses pslibrary's PAW files with an added f projector. That projector was set by agreement with VASP, so a repeat in VASP isn't wholly independent.", "caveats": ["The learned potential treated Dy as Y. DFT has Dy with its 4f shell in the core, so the edges leave out any 4f levels.", "By our own rule, a cell is partly crystallised if its cations' strongest Bragg peak is over half a perfect crystal's. Glassy ones have 0.15 to 0.4 of it, and some lie between.", "The hybrid's gaps of these glasses can miss those of real films by about 2 eV either way. Silica's is 9.9 eV against a measured 8.9 (Afanas'ev and Stesmans, 2000), and MgO's barriers on GaN are 2.3 eV for holes and 0.1 for electrons, against a measured 1.2 and 2.8 (Supardan and colleagues, 2019)."], "quench_ps": 13.8, "partly_crystallised": false, "strongest_bragg_peak_of_the_cations": 0.47, "barriers_ev": {"electrons": 0.752, "holes": -0.41}, "r2scan_gap_at_one_k_point_ev": 1.403, "largest_force_left_ev_angstrom": 0.046, "structure_from_learned_potential": {"lattice_angstrom": [[9.567, 5.524, 0.0], [-9.567, 5.524, 0.0], [0.0, 0.0, 47.631]], "sites_fractional": [["Ga", 0.0055, 0.5227, 0.5884], ["Ga", 0.1927, 0.8444, 0.5915], ["Ga", 0.0141, 0.9933, 0.5896], ["Ga", 0.1502, 0.3223, 0.5901], ["Ga", 0.3452, 0.6612, 0.5912], ["Ga", 0.3461, 0.1926, 0.5922], ["Ga", 0.5207, 0.5069, 0.5916], ["Ga", 0.6747, 0.85, 0.5876], ["Ga", 0.4715, 0.9872, 0.5866], ["Ga", 0.6727, 0.3251, 0.5922], ["Ga", 0.8127, 0.6544, 0.5894], ["Ga", 0.8371, 0.1712, 0.5822], ["N", 0.1837, 0.6741, 0.5763], ["N", 0.3278, 0.0179, 0.5732], ["N", 0.1683, 0.1678, 0.5763], ["N", 0.3347, 0.4885, 0.5784], ["N", 0.4993, 0.8328, 0.5754], ["N", 0.5167, 0.3427, 0.5759], ["N", 0.665, 0.6799, 0.5737], ["N", 0.8501, 0.0084, 0.5753], ["N", 0.6587, 0.1519, 0.5755], ["N", 0.8294, 0.4974, 0.5754], ["N", 0.0023, 0.8193, 0.5781], ["N", 0.9985, 0.3461, 0.575], ["Ga", 0.1698, 0.6685, 0.535], ["Ga", 0.3316, 0.0024, 0.5336], ["Ga", 0.1679, 0.1666, 0.5352], ["Ga", 0.3343, 0.4984, 0.536], ["Ga", 0.4994, 0.8324, 0.5344], ["Ga", 0.5017, 0.3342, 0.5352], ["Ga", 0.6658, 0.6672, 0.5337], ["Ga", 0.8357, 0.9992, 0.5337], ["Ga", 0.6638, 0.1655, 0.534], ["Ga", 0.8319, 0.4991, 0.5348], ["Ga", 0.0005, 0.8303, 0.5357], ["Ga", 0.002, 0.3369, 0.5336], ["N", 0.0, 0.5, 0.5211], ["N", 0.1667, 0.8333, 0.5211], ["N", 0.0, 0.0, 0.5211], ["N", 0.1667, 0.3333, 0.5211], ["N", 0.3333, 0.6667, 0.5211], ["N", 0.3333, 0.1667, 0.5211], ["N", 0.5, 0.5, 0.5211], ["N", 0.6667, 0.8333, 0.5211], ["N", 0.5, 0.0, 0.5211], ["N", 0.6667, 0.3333, 0.5211], ["N", 0.8333, 0.6667, 0.5211], ["N", 0.8333, 0.1667, 0.5211], ["Ga", 0.0, 0.5, 0.48], ["Ga", 0.1667, 0.8333, 0.48], ["Ga", 0.0, 0.0, 0.48], ["Ga", 0.1667, 0.3333, 0.48], ["Ga", 0.3333, 0.6667, 0.48], ["Ga", 0.3333, 0.1667, 0.48], ["Ga", 0.5, 0.5, 0.48], ["Ga", 0.6667, 0.8333, 0.48], ["Ga", 0.5, 0.0, 0.48], ["Ga", 0.6667, 0.3333, 0.48], ["Ga", 0.8333, 0.6667, 0.48], ["Ga", 0.8333, 0.1667, 0.48], ["N", 0.1667, 0.6667, 0.4666], ["N", 0.3333, 1.0, 0.4666], ["N", 0.1667, 0.1667, 0.4666], ["N", 0.3333, 0.5, 0.4666], ["N", 0.5, 0.8333, 0.4666], ["N", 0.5, 0.3333, 0.4666], ["N", 0.6667, 0.6667, 0.4666], ["N", 0.8333, 1.0, 0.4666], ["N", 0.6667, 0.1667, 0.4666], ["N", 0.8333, 0.5, 0.4666], ["N", 0.0, 0.8333, 0.4666], ["N", 1.0, 0.3333, 0.4666], ["Ga", 0.1667, 0.6667, 0.4255], ["Ga", 0.3333, 1.0, 0.4255], ["Ga", 0.1667, 0.1667, 0.4255], ["Ga", 0.3333, 0.5, 0.4255], ["Ga", 0.5, 0.8333, 0.4255], ["Ga", 0.5, 0.3333, 0.4255], ["Ga", 0.6667, 0.6667, 0.4255], ["Ga", 0.8333, 1.0, 0.4255], ["Ga", 0.6667, 0.1667, 0.4255], ["Ga", 0.8333, 0.5, 0.4255], ["Ga", 0.0, 0.8333, 0.4255], ["Ga", 1.0, 0.3333, 0.4255], ["N", 0.0, 0.5, 0.412], ["N", 0.1667, 0.8333, 0.412], ["N", 0.0, 0.0, 0.412], ["N", 0.1667, 0.3333, 0.412], ["N", 0.3333, 0.6667, 0.412], ["N", 0.3333, 0.1667, 0.412], ["N", 0.5, 0.5, 0.412], ["N", 0.6667, 0.8333, 0.412], ["N", 0.5, 0.0, 0.412], ["N", 0.6667, 0.3333, 0.412], ["N", 0.8333, 0.6667, 0.412], ["N", 0.8333, 0.1667, 0.412], ["Ga", 0.0, 0.5, 0.371], ["Ga", 0.1667, 0.8333, 0.371], ["Ga", 0.0, 0.0, 0.371], ["Ga", 0.1667, 0.3333, 0.371], ["Ga", 0.3333, 0.6667, 0.371], ["Ga", 0.3333, 0.1667, 0.371], ["Ga", 0.5, 0.5, 0.371], ["Ga", 0.6667, 0.8333, 0.371], ["Ga", 0.5, 0.0, 0.371], ["Ga", 0.6667, 0.3333, 0.371], ["Ga", 0.8333, 0.6667, 0.371], ["Ga", 0.8333, 0.1667, 0.371], ["N", 0.1667, 0.6667, 0.3575], ["N", 0.3333, 1.0, 0.3575], ["N", 0.1667, 0.1667, 0.3575], ["N", 0.3333, 0.5, 0.3575], ["N", 0.5, 0.8333, 0.3575], ["N", 0.5, 0.3333, 0.3575], ["N", 0.6667, 0.6667, 0.3575], ["N", 0.8333, 1.0, 0.3575], ["N", 0.6667, 0.1667, 0.3575], ["N", 0.8333, 0.5, 0.3575], ["N", 0.0, 0.8333, 0.3575], ["N", 1.0, 0.3333, 0.3575], ["H", 0.3333, 1.0, 0.3361], ["H", 0.1667, 0.1667, 0.3361], ["H", 0.3333, 0.5, 0.3361], ["H", 0.5, 0.8333, 0.3361], ["H", 0.6667, 0.6667, 0.3361], ["H", 0.6667, 0.1667, 0.3361], ["H", 0.8333, 0.5, 0.3361], ["H", 0.0, 0.8333, 0.3361], ["H", 1.0, 0.3333, 0.3361], ["Ga", 0.9982, 0.5018, 0.0009], ["Ga", 0.1717, 0.8331, 0.9999], ["Ga", 0.0004, 0.0012, 0.0067], ["Ga", 0.1769, 0.345, 0.9951], ["Ga", 0.3356, 0.6665, 0.0083], ["Ga", 0.3292, 0.1618, 0.0003], ["Ga", 0.5066, 0.4972, 0.9975], ["Ga", 0.6539, 0.8187, 0.9963], ["Ga", 0.5033, 0.0026, 0.9999], ["Ga", 0.6721, 0.333, 0.9967], ["Ga", 0.8379, 0.6697, 0.999], ["Ga", 0.8317, 0.1598, 0.9996], ["N", 0.1671, 0.6654, 0.0146], ["N", 0.3351, 0.999, 0.0138], ["N", 0.1658, 0.1732, 0.0131], ["N", 0.3416, 0.5008, 0.0134], ["N", 0.5017, 0.8358, 0.0144], ["N", 0.5009, 0.3287, 0.0119], ["N", 0.6684, 0.664, 0.0126], ["N", 0.8255, 0.9886, 0.0127], ["N", 0.67, 0.1672, 0.0132], ["N", 0.8329, 0.5023, 0.0134], ["N", 0.0056, 0.8353, 0.0135], ["N", 0.0024, 0.3325, 0.0115], ["Ga", 0.165, 0.6664, 0.0558], ["Ga", 0.334, 0.0001, 0.0545], ["Ga", 0.1684, 0.1696, 0.0547], ["Ga", 0.3345, 0.4974, 0.0549], ["Ga", 0.5026, 0.836, 0.0554], ["Ga", 0.5015, 0.3333, 0.0534], ["Ga", 0.6666, 0.6662, 0.0536], ["Ga", 0.8303, 0.9982, 0.0546], ["Ga", 0.6673, 0.1679, 0.0541], ["Ga", 0.8322, 0.4996, 0.0542], ["Ga", 0.0002, 0.8317, 0.0551], ["Ga", 0.0009, 0.3328, 0.0533], ["N", 0.0, 0.5, 0.068], ["N", 0.1667, 0.8333, 0.068], ["N", 0.0, 0.0, 0.068], ["N", 0.1667, 0.3333, 0.068], ["N", 0.3333, 0.6667, 0.068], ["N", 0.3333, 0.1667, 0.068], ["N", 0.5, 0.5, 0.068], ["N", 0.6667, 0.8333, 0.068], ["N", 0.5, 0.0, 0.068], ["N", 0.6667, 0.3333, 0.068], ["N", 0.8333, 0.6667, 0.068], ["N", 0.8333, 0.1667, 0.068], ["Ga", 0.0, 0.5, 0.1091], ["Ga", 0.1667, 0.8333, 0.1091], ["Ga", 0.0, 0.0, 0.1091], ["Ga", 0.1667, 0.3333, 0.1091], ["Ga", 0.3333, 0.6667, 0.1091], ["Ga", 0.3333, 0.1667, 0.1091], ["Ga", 0.5, 0.5, 0.1091], ["Ga", 0.6667, 0.8333, 0.1091], ["Ga", 0.5, 0.0, 0.1091], ["Ga", 0.6667, 0.3333, 0.1091], ["Ga", 0.8333, 0.6667, 0.1091], ["Ga", 0.8333, 0.1667, 0.1091], ["N", 0.1667, 0.6667, 0.1225], ["N", 0.3333, 1.0, 0.1225], ["N", 0.1667, 0.1667, 0.1225], ["N", 0.3333, 0.5, 0.1225], ["N", 0.5, 0.8333, 0.1225], ["N", 0.5, 0.3333, 0.1225], ["N", 0.6667, 0.6667, 0.1225], ["N", 0.8333, 1.0, 0.1225], ["N", 0.6667, 0.1667, 0.1225], ["N", 0.8333, 0.5, 0.1225], ["N", 0.0, 0.8333, 0.1225], ["N", 1.0, 0.3333, 0.1225], ["Ga", 0.1667, 0.6667, 0.1636], ["Ga", 0.3333, 1.0, 0.1636], ["Ga", 0.1667, 0.1667, 0.1636], ["Ga", 0.3333, 0.5, 0.1636], ["Ga", 0.5, 0.8333, 0.1636], ["Ga", 0.5, 0.3333, 0.1636], ["Ga", 0.6667, 0.6667, 0.1636], ["Ga", 0.8333, 1.0, 0.1636], ["Ga", 0.6667, 0.1667, 0.1636], ["Ga", 0.8333, 0.5, 0.1636], ["Ga", 0.0, 0.8333, 0.1636], ["Ga", 1.0, 0.3333, 0.1636], ["N", 0.0, 0.5, 0.177], ["N", 0.1667, 0.8333, 0.177], ["N", 0.0, 0.0, 0.177], ["N", 0.1667, 0.3333, 0.177], ["N", 0.3333, 0.6667, 0.177], ["N", 0.3333, 0.1667, 0.177], ["N", 0.5, 0.5, 0.177], ["N", 0.6667, 0.8333, 0.177], ["N", 0.5, 0.0, 0.177], ["N", 0.6667, 0.3333, 0.177], ["N", 0.8333, 0.6667, 0.177], ["N", 0.8333, 0.1667, 0.177], ["Ga", 0.0, 0.5, 0.2181], ["Ga", 0.1667, 0.8333, 0.2181], ["Ga", 0.0, 0.0, 0.2181], ["Ga", 0.1667, 0.3333, 0.2181], ["Ga", 0.3333, 0.6667, 0.2181], ["Ga", 0.3333, 0.1667, 0.2181], ["Ga", 0.5, 0.5, 0.2181], ["Ga", 0.6667, 0.8333, 0.2181], ["Ga", 0.5, 0.0, 0.2181], ["Ga", 0.6667, 0.3333, 0.2181], ["Ga", 0.8333, 0.6667, 0.2181], ["Ga", 0.8333, 0.1667, 0.2181], ["N", 0.1667, 0.6667, 0.2315], ["N", 0.3333, 1.0, 0.2315], ["N", 0.1667, 0.1667, 0.2315], ["N", 0.3333, 0.5, 0.2315], ["N", 0.5, 0.8333, 0.2315], ["N", 0.5, 0.3333, 0.2315], ["N", 0.6667, 0.6667, 0.2315], ["N", 0.8333, 1.0, 0.2315], ["N", 0.6667, 0.1667, 0.2315], ["N", 0.8333, 0.5, 0.2315], ["N", 0.0, 0.8333, 0.2315], ["N", 1.0, 0.3333, 0.2315], ["H", 0.3333, 1.0, 0.253], ["H", 0.1667, 0.1667, 0.253], ["H", 0.3333, 0.5, 0.253], ["H", 0.5, 0.8333, 0.253], ["H", 0.6667, 0.6667, 0.253], ["H", 0.6667, 0.1667, 0.253], ["H", 0.8333, 0.5, 0.253], ["H", 0.0, 0.8333, 0.253], ["H", 1.0, 0.3333, 0.253], ["Dy", 0.8236, 0.8473, 0.7238], ["N", 0.6933, 0.279, 0.6298], ["O", 0.0173, 0.6929, 0.7393], ["Dy", 0.8135, 0.5109, 0.7196], ["N", 0.3094, 0.3129, 0.8234], ["O", 0.4039, 0.9879, 0.8632], ["O", 0.0664, 0.9637, 0.7294], ["O", 0.8504, 0.843, 0.7747], ["Al", 0.0182, 0.4626, 0.8846], ["O", 0.7523, 0.1066, 0.7915], ["Dy", 0.6836, 0.6568, 0.934], ["N", 0.8746, 0.3031, 0.902], ["Dy", 0.6843, 0.3369, 0.9163], ["O", 0.8408, 0.1364, 0.9613], ["Dy", 0.933, 0.0568, 0.6536], ["O", 0.1804, 0.8173, 0.9619], ["Dy", 0.9066, 0.1341, 0.8783], ["O", 0.5089, 0.0026, 0.9613], ["N", 0.8024, 0.9107, 0.9006], ["Dy", 0.6028, 0.788, 0.8734], ["O", 0.3796, 0.6331, 0.6296], ["N", 0.6746, 0.5994, 0.732], ["O", 0.0078, 0.0485, 0.847], ["O", 0.1205, 0.3497, 0.7408], ["N", 0.3562, 0.9197, 0.6235], ["Dy", 0.2663, 0.3898, 0.6534], ["Dy", 0.263, 0.3784, 0.7765], ["O", 0.7624, 0.7262, 0.8517], ["N", 0.1736, 0.99, 0.8079], ["N", 0.0126, 0.5882, 0.8585], ["O", 0.2389, 0.2569, 0.8931], ["O", 0.8962, 0.0865, 0.7183], ["Dy", 0.0566, 0.8699, 0.7712], ["Dy", 0.4437, 0.6631, 0.7205], ["Dy", 0.5988, 0.3883, 0.6539], ["O", 0.8228, 0.8329, 0.6745], ["O", 0.6264, 0.1255, 0.7391], ["O", 0.7048, 0.3408, 0.9594], ["Dy", 0.2623, 0.7732, 0.8759], ["O", 0.6993, 0.9152, 0.6253], ["Dy", 0.5974, 0.0358, 0.6403], ["O", 0.1411, 0.4846, 0.6677], ["O", 0.1327, 0.812, 0.6691], ["Dy", 0.3404, 0.9971, 0.9376], ["Dy", 0.1461, 0.1842, 0.7181], ["Dy", 0.1957, 0.8569, 0.7141], ["O", 0.144, 0.8617, 0.9017], ["Dy", 0.3781, 0.6947, 0.8086], ["Dy", 0.2671, 0.7105, 0.6591], ["Dy", 0.7618, 0.5143, 0.8511], ["O", 0.4578, 0.8299, 0.9071], ["N", 0.1694, 0.5271, 0.7908], ["Dy", 0.7121, 0.3384, 0.7834], ["Al", 0.4833, 0.3197, 0.8187], ["O", 0.5179, 0.8638, 0.6735], ["N", 0.6944, 0.5958, 0.6255], ["Dy", 0.5997, 0.7162, 0.6536], ["Dy", 0.107, 0.5475, 0.7481], ["Dy", 0.0134, 0.6773, 0.9345], ["Dy", 0.922, 0.3836, 0.6517], ["O", 0.8608, 0.7014, 0.9606], ["Dy", 0.9233, 0.7116, 0.6497], ["Dy", 0.9076, 0.2089, 0.7567], ["Dy", 0.0195, 0.4478, 0.8251], ["Dy", 0.9913, 0.3395, 0.9441], ["N", 0.3736, 0.2626, 0.6308], ["N", 0.4552, 0.1998, 0.9146], ["Dy", 0.3042, 0.4294, 0.8653], ["O", 0.7218, 0.0146, 0.8511], ["O", 0.3445, 0.0609, 0.6949], ["O", 0.5923, 0.3456, 0.702], ["N", 0.8771, 0.3946, 0.7501], ["Dy", 0.3572, 0.1525, 0.8744], ["O", 0.4792, 0.5783, 0.9023], ["Al", 0.3384, 0.0103, 0.7945], ["O", 0.1565, 0.5757, 0.9089], ["O", 0.0058, 0.5203, 0.9626], ["Dy", 0.8246, 0.9698, 0.8124], ["O", 0.0424, 0.1651, 0.792], ["O", 0.3007, 0.9596, 0.7561], ["O", 0.7966, 0.1457, 0.6657], ["O", 0.2685, 0.7016, 0.7127], ["O", 0.1444, 0.1707, 0.6733], ["O", 0.7947, 0.5742, 0.9037], ["O", 0.3732, 0.6591, 0.8538], ["O", 0.7964, 0.351, 0.8233], ["Dy", 0.9443, 0.8518, 0.877], ["Dy", 0.5655, 0.9532, 0.7701], ["Dy", 0.6758, 0.0294, 0.705], ["Dy", 0.6604, 0.9706, 0.9366], ["N", 0.6262, 0.8559, 0.7333], ["O", 0.0796, 0.3662, 0.8616], ["O", 0.518, 0.4849, 0.9585], ["O", 0.0324, 0.9592, 0.6284], ["N", 0.5559, 0.3078, 0.8536], ["Dy", 0.3424, 0.3059, 0.9356], ["Al", 0.515, 0.447, 0.7144], ["Al", 0.1444, 0.1316, 0.8188], ["O", 0.4238, 0.5988, 0.7662], ["O", 0.2836, 0.1273, 0.9629], ["O", 0.0129, 0.5815, 0.6257], ["N", 0.3659, 0.3186, 0.7373], ["N", 0.592, 0.7758, 0.9582], ["N", 0.4919, 0.1899, 0.7937], ["Dy", 0.3681, 0.6303, 0.9341], ["O", 0.6121, 0.8043, 0.8023], ["N", 0.2104, 0.3964, 0.9562], ["Dy", 0.2523, 0.0491, 0.653], ["O", 0.8461, 0.5168, 0.6739], ["Dy", 0.4488, 0.1685, 0.7342], ["Dy", 0.6406, 0.6491, 0.7772], ["Dy", 0.5817, 0.0998, 0.8354], ["N", 0.4688, 0.5245, 0.6828], ["N", 0.4171, 0.9061, 0.8058], ["O", 0.0588, 0.2678, 0.6259], ["O", 0.6369, 0.4808, 0.8039]]}, "structure_after_r2scan": {"lattice_angstrom": [[9.567, 5.524, 0.0], [-9.567, 5.524, 0.0], [0.0, 0.0, 47.631]], "sites_fractional": [["Ga", 0.0022, 0.5234, 0.5888], ["Ga", 0.1905, 0.8454, 0.5922], ["Ga", 0.0113, 0.9939, 0.5901], ["Ga", 0.1481, 0.3234, 0.5904], ["Ga", 0.3424, 0.6614, 0.5917], ["Ga", 0.3438, 0.1942, 0.5927], ["Ga", 0.5183, 0.5076, 0.5919], ["Ga", 0.6734, 0.8506, 0.5878], ["Ga", 0.4676, 0.9862, 0.5866], ["Ga", 0.6706, 0.3258, 0.5923], ["Ga", 0.8102, 0.6549, 0.59], ["Ga", 0.8367, 0.1716, 0.583], ["N", 0.1813, 0.6746, 0.5767], ["N", 0.3251, 0.0182, 0.5732], ["N", 0.1659, 0.1683, 0.5766], ["N", 0.3327, 0.4894, 0.5786], ["N", 0.4975, 0.8329, 0.5756], ["N", 0.5141, 0.3429, 0.576], ["N", 0.6635, 0.6803, 0.5739], ["N", 0.8486, 0.0083, 0.5753], ["N", 0.6573, 0.1517, 0.5762], ["N", 0.8268, 0.4984, 0.5755], ["N", 0.9998, 0.8202, 0.5786], ["N", 0.9967, 0.3471, 0.5751], ["Ga", 0.1697, 0.6687, 0.5353], ["Ga", 0.331, 0.0025, 0.5337], ["Ga", 0.1677, 0.1666, 0.5354], ["Ga", 0.3341, 0.4983, 0.5362], ["Ga", 0.4992, 0.8323, 0.5346], ["Ga", 0.5015, 0.3342, 0.5354], ["Ga", 0.6658, 0.6674, 0.5339], ["Ga", 0.8358, 0.9996, 0.5339], ["Ga", 0.6637, 0.1653, 0.5344], ["Ga", 0.8316, 0.4993, 0.5349], ["Ga", 0.0002, 0.8302, 0.5361], ["Ga", 0.0018, 0.3371, 0.5339], ["N", 0.0, 0.5, 0.5211], ["N", 0.1667, 0.8333, 0.5211], ["N", 0.0, 0.0, 0.5211], ["N", 0.1667, 0.3333, 0.5211], ["N", 0.3333, 0.6667, 0.5211], ["N", 0.3333, 0.1667, 0.5211], ["N", 0.5, 0.5, 0.5211], ["N", 0.6667, 0.8333, 0.5211], ["N", 0.5, 0.0, 0.5211], ["N", 0.6667, 0.3333, 0.5211], ["N", 0.8333, 0.6667, 0.5211], ["N", 0.8333, 0.1667, 0.5211], ["Ga", 0.0, 0.5, 0.48], ["Ga", 0.1667, 0.8333, 0.48], ["Ga", 0.0, 0.0, 0.48], ["Ga", 0.1667, 0.3333, 0.48], ["Ga", 0.3333, 0.6667, 0.48], ["Ga", 0.3333, 0.1667, 0.48], ["Ga", 0.5, 0.5, 0.48], ["Ga", 0.6667, 0.8333, 0.48], ["Ga", 0.5, 0.0, 0.48], ["Ga", 0.6667, 0.3333, 0.48], ["Ga", 0.8333, 0.6667, 0.48], ["Ga", 0.8333, 0.1667, 0.48], ["N", 0.1667, 0.6667, 0.4666], ["N", 0.3333, 1.0, 0.4666], ["N", 0.1667, 0.1667, 0.4666], ["N", 0.3333, 0.5, 0.4666], ["N", 0.5, 0.8333, 0.4666], ["N", 0.5, 0.3333, 0.4666], ["N", 0.6667, 0.6667, 0.4666], ["N", 0.8333, 1.0, 0.4666], ["N", 0.6667, 0.1667, 0.4666], ["N", 0.8333, 0.5, 0.4666], ["N", 0.0, 0.8333, 0.4666], ["N", 1.0, 0.3333, 0.4666], ["Ga", 0.1667, 0.6667, 0.4255], ["Ga", 0.3333, 1.0, 0.4255], ["Ga", 0.1667, 0.1667, 0.4255], ["Ga", 0.3333, 0.5, 0.4255], ["Ga", 0.5, 0.8333, 0.4255], ["Ga", 0.5, 0.3333, 0.4255], ["Ga", 0.6667, 0.6667, 0.4255], ["Ga", 0.8333, 1.0, 0.4255], ["Ga", 0.6667, 0.1667, 0.4255], ["Ga", 0.8333, 0.5, 0.4255], ["Ga", 0.0, 0.8333, 0.4255], ["Ga", 1.0, 0.3333, 0.4255], ["N", 0.0, 0.5, 0.412], ["N", 0.1667, 0.8333, 0.412], ["N", 0.0, 0.0, 0.412], ["N", 0.1667, 0.3333, 0.412], ["N", 0.3333, 0.6667, 0.412], ["N", 0.3333, 0.1667, 0.412], ["N", 0.5, 0.5, 0.412], ["N", 0.6667, 0.8333, 0.412], ["N", 0.5, 0.0, 0.412], ["N", 0.6667, 0.3333, 0.412], ["N", 0.8333, 0.6667, 0.412], ["N", 0.8333, 0.1667, 0.412], ["Ga", 0.0, 0.5, 0.371], ["Ga", 0.1667, 0.8333, 0.371], ["Ga", 0.0, 0.0, 0.371], ["Ga", 0.1667, 0.3333, 0.371], ["Ga", 0.3333, 0.6667, 0.371], ["Ga", 0.3333, 0.1667, 0.371], ["Ga", 0.5, 0.5, 0.371], ["Ga", 0.6667, 0.8333, 0.371], ["Ga", 0.5, 0.0, 0.371], ["Ga", 0.6667, 0.3333, 0.371], ["Ga", 0.8333, 0.6667, 0.371], ["Ga", 0.8333, 0.1667, 0.371], ["N", 0.1667, 0.6667, 0.3575], ["N", 0.3333, 1.0, 0.3575], ["N", 0.1667, 0.1667, 0.3575], ["N", 0.3333, 0.5, 0.3575], ["N", 0.5, 0.8333, 0.3575], ["N", 0.5, 0.3333, 0.3575], ["N", 0.6667, 0.6667, 0.3575], ["N", 0.8333, 1.0, 0.3575], ["N", 0.6667, 0.1667, 0.3575], ["N", 0.8333, 0.5, 0.3575], ["N", 0.0, 0.8333, 0.3575], ["N", 1.0, 0.3333, 0.3575], ["H", 0.3333, 1.0, 0.3361], ["H", 0.1667, 0.1667, 0.3361], ["H", 0.3333, 0.5, 0.3361], ["H", 0.5, 0.8333, 0.3361], ["H", 0.6667, 0.6667, 0.3361], ["H", 0.6667, 0.1667, 0.3361], ["H", 0.8333, 0.5, 0.3361], ["H", 0.0, 0.8333, 0.3361], ["H", 1.0, 0.3333, 0.3361], ["Ga", 0.9972, 0.5013, 0.0007], ["Ga", 0.1683, 0.8312, 0.9997], ["Ga", 0.9996, 1.0, 0.0059], ["Ga", 0.1725, 0.3421, 0.9952], ["Ga", 0.3361, 0.6655, 0.0067], ["Ga", 0.3265, 0.1584, 0.0001], ["Ga", 0.5038, 0.494, 0.9967], ["Ga", 0.65, 0.8159, 0.996], ["Ga", 0.5009, 0.0018, 0.0006], ["Ga", 0.6723, 0.3309, 0.9975], ["Ga", 0.8335, 0.6677, 0.9986], ["Ga", 0.8264, 0.1547, 0.9994], ["N", 0.1674, 0.6644, 0.0144], ["N", 0.3319, 0.9963, 0.0141], ["N", 0.1643, 0.1715, 0.0133], ["N", 0.3398, 0.4989, 0.0131], ["N", 0.5002, 0.8349, 0.0145], ["N", 0.4996, 0.3264, 0.0117], ["N", 0.6645, 0.6611, 0.0124], ["N", 0.8243, 0.9861, 0.0126], ["N", 0.6683, 0.1652, 0.0139], ["N", 0.8322, 0.5025, 0.0135], ["N", 0.002, 0.833, 0.0134], ["N", 0.9976, 0.3295, 0.0114], ["Ga", 0.1657, 0.6664, 0.0553], ["Ga", 0.3336, 0.9997, 0.0545], ["Ga", 0.1679, 0.1693, 0.0545], ["Ga", 0.3346, 0.4977, 0.0545], ["Ga", 0.502, 0.8355, 0.0551], ["Ga", 0.501, 0.3329, 0.0531], ["Ga", 0.6661, 0.6658, 0.0533], ["Ga", 0.8301, 0.9979, 0.0543], ["Ga", 0.6672, 0.1675, 0.0542], ["Ga", 0.8322, 0.5, 0.054], ["Ga", 0.9998, 0.8315, 0.0548], ["Ga", 0.0, 0.3324, 0.0531], ["N", 0.0, 0.5, 0.068], ["N", 0.1667, 0.8333, 0.068], ["N", 0.0, 0.0, 0.068], ["N", 0.1667, 0.3333, 0.068], ["N", 0.3333, 0.6667, 0.068], ["N", 0.3333, 0.1667, 0.068], ["N", 0.5, 0.5, 0.068], ["N", 0.6667, 0.8333, 0.068], ["N", 0.5, 0.0, 0.068], ["N", 0.6667, 0.3333, 0.068], ["N", 0.8333, 0.6667, 0.068], ["N", 0.8333, 0.1667, 0.068], ["Ga", 0.0, 0.5, 0.1091], ["Ga", 0.1667, 0.8333, 0.1091], ["Ga", 0.0, 0.0, 0.1091], ["Ga", 0.1667, 0.3333, 0.1091], ["Ga", 0.3333, 0.6667, 0.1091], ["Ga", 0.3333, 0.1667, 0.1091], ["Ga", 0.5, 0.5, 0.1091], ["Ga", 0.6667, 0.8333, 0.1091], ["Ga", 0.5, 0.0, 0.1091], ["Ga", 0.6667, 0.3333, 0.1091], ["Ga", 0.8333, 0.6667, 0.1091], ["Ga", 0.8333, 0.1667, 0.1091], ["N", 0.1667, 0.6667, 0.1225], ["N", 0.3333, 1.0, 0.1225], ["N", 0.1667, 0.1667, 0.1225], ["N", 0.3333, 0.5, 0.1225], ["N", 0.5, 0.8333, 0.1225], ["N", 0.5, 0.3333, 0.1225], ["N", 0.6667, 0.6667, 0.1225], ["N", 0.8333, 1.0, 0.1225], ["N", 0.6667, 0.1667, 0.1225], ["N", 0.8333, 0.5, 0.1225], ["N", 0.0, 0.8333, 0.1225], ["N", 1.0, 0.3333, 0.1225], ["Ga", 0.1667, 0.6667, 0.1636], ["Ga", 0.3333, 1.0, 0.1636], ["Ga", 0.1667, 0.1667, 0.1636], ["Ga", 0.3333, 0.5, 0.1636], ["Ga", 0.5, 0.8333, 0.1636], ["Ga", 0.5, 0.3333, 0.1636], ["Ga", 0.6667, 0.6667, 0.1636], ["Ga", 0.8333, 1.0, 0.1636], ["Ga", 0.6667, 0.1667, 0.1636], ["Ga", 0.8333, 0.5, 0.1636], ["Ga", 0.0, 0.8333, 0.1636], ["Ga", 1.0, 0.3333, 0.1636], ["N", 0.0, 0.5, 0.177], ["N", 0.1667, 0.8333, 0.177], ["N", 0.0, 0.0, 0.177], ["N", 0.1667, 0.3333, 0.177], ["N", 0.3333, 0.6667, 0.177], ["N", 0.3333, 0.1667, 0.177], ["N", 0.5, 0.5, 0.177], ["N", 0.6667, 0.8333, 0.177], ["N", 0.5, 0.0, 0.177], ["N", 0.6667, 0.3333, 0.177], ["N", 0.8333, 0.6667, 0.177], ["N", 0.8333, 0.1667, 0.177], ["Ga", 0.0, 0.5, 0.2181], ["Ga", 0.1667, 0.8333, 0.2181], ["Ga", 0.0, 0.0, 0.2181], ["Ga", 0.1667, 0.3333, 0.2181], ["Ga", 0.3333, 0.6667, 0.2181], ["Ga", 0.3333, 0.1667, 0.2181], ["Ga", 0.5, 0.5, 0.2181], ["Ga", 0.6667, 0.8333, 0.2181], ["Ga", 0.5, 0.0, 0.2181], ["Ga", 0.6667, 0.3333, 0.2181], ["Ga", 0.8333, 0.6667, 0.2181], ["Ga", 0.8333, 0.1667, 0.2181], ["N", 0.1667, 0.6667, 0.2315], ["N", 0.3333, 1.0, 0.2315], ["N", 0.1667, 0.1667, 0.2315], ["N", 0.3333, 0.5, 0.2315], ["N", 0.5, 0.8333, 0.2315], ["N", 0.5, 0.3333, 0.2315], ["N", 0.6667, 0.6667, 0.2315], ["N", 0.8333, 1.0, 0.2315], ["N", 0.6667, 0.1667, 0.2315], ["N", 0.8333, 0.5, 0.2315], ["N", 0.0, 0.8333, 0.2315], ["N", 1.0, 0.3333, 0.2315], ["H", 0.3333, 1.0, 0.253], ["H", 0.1667, 0.1667, 0.253], ["H", 0.3333, 0.5, 0.253], ["H", 0.5, 0.8333, 0.253], ["H", 0.6667, 0.6667, 0.253], ["H", 0.6667, 0.1667, 0.253], ["H", 0.8333, 0.5, 0.253], ["H", 0.0, 0.8333, 0.253], ["H", 1.0, 0.3333, 0.253], ["Dy", 0.8072, 0.8457, 0.7252], ["N", 0.6895, 0.2847, 0.6302], ["O", 0.0046, 0.6917, 0.7397], ["Dy", 0.8025, 0.5115, 0.7204], ["N", 0.2961, 0.3115, 0.8232], ["O", 0.3888, 0.9787, 0.8638], ["O", 0.0506, 0.9627, 0.7319], ["O", 0.8318, 0.8441, 0.7761], ["Al", 0.0053, 0.45, 0.8848], ["O", 0.7245, 0.0925, 0.7894], ["Dy", 0.6683, 0.6506, 0.9319], ["N", 0.8604, 0.2937, 0.9027], ["Dy", 0.6749, 0.327, 0.9186], ["O", 0.826, 0.1228, 0.9611], ["Dy", 0.9264, 0.0596, 0.6541], ["O", 0.1656, 0.8128, 0.9619], ["Dy", 0.887, 0.1243, 0.8784], ["O", 0.5058, 0.0062, 0.9624], ["N", 0.7851, 0.8995, 0.8991], ["Dy", 0.6042, 0.7712, 0.8657], ["O", 0.376, 0.6364, 0.6301], ["N", 0.6654, 0.6007, 0.7339], ["O", 0.9905, 0.0434, 0.8464], ["O", 0.1059, 0.3476, 0.7414], ["N", 0.3518, 0.9218, 0.6237], ["Dy", 0.2615, 0.3974, 0.6541], ["Dy", 0.2504, 0.3818, 0.7771], ["O", 0.7602, 0.7074, 0.8537], ["N", 0.1594, 0.9934, 0.8065], ["N", 0.9992, 0.5737, 0.8588], ["O", 0.2342, 0.2542, 0.8937], ["O", 0.8855, 0.0859, 0.7182], ["Dy", 0.0338, 0.8608, 0.7721], ["Dy", 0.4307, 0.6604, 0.7227], ["Dy", 0.5944, 0.3924, 0.6537], ["O", 0.8144, 0.8364, 0.6754], ["O", 0.6102, 0.1295, 0.7358], ["O", 0.7189, 0.3347, 0.961], ["Dy", 0.2474, 0.7649, 0.8772], ["O", 0.6989, 0.9204, 0.6252], ["Dy", 0.5968, 0.0413, 0.6392], ["O", 0.1383, 0.4931, 0.6679], ["O", 0.1297, 0.8173, 0.6695], ["Dy", 0.3336, 0.9805, 0.9366], ["Dy", 0.1354, 0.1823, 0.7186], ["Dy", 0.1825, 0.8589, 0.7153], ["O", 0.1198, 0.8468, 0.9016], ["Dy", 0.3661, 0.6949, 0.8098], ["Dy", 0.2695, 0.7208, 0.6603], ["Dy", 0.7538, 0.5007, 0.8541], ["O", 0.4051, 0.8273, 0.9144], ["N", 0.1573, 0.5284, 0.7911], ["Dy", 0.6994, 0.3391, 0.7845], ["Al", 0.4692, 0.3152, 0.8191], ["O", 0.5133, 0.8726, 0.6724], ["N", 0.6904, 0.5996, 0.6261], ["Dy", 0.5955, 0.721, 0.6542], ["Dy", 0.0932, 0.5445, 0.7485], ["Dy", 0.9976, 0.6693, 0.9345], ["Dy", 0.9185, 0.3901, 0.6527], ["O", 0.8448, 0.6932, 0.9601], ["Dy", 0.9196, 0.714, 0.6505], ["Dy", 0.892, 0.2061, 0.7567], ["Dy", 0.0057, 0.4344, 0.8255], ["Dy", 0.9762, 0.3315, 0.9448], ["N", 0.3695, 0.266, 0.6311], ["N", 0.4474, 0.1904, 0.9156], ["Dy", 0.2906, 0.4233, 0.8654], ["O", 0.7092, 0.0137, 0.8505], ["O", 0.313, 0.0721, 0.6974], ["O", 0.5817, 0.352, 0.7019], ["N", 0.8645, 0.3929, 0.7509], ["Dy", 0.3507, 0.1487, 0.8754], ["O", 0.4708, 0.5832, 0.9011], ["Al", 0.3228, 0.0087, 0.7943], ["O", 0.1414, 0.5586, 0.909], ["O", 0.0075, 0.5214, 0.9627], ["Dy", 0.8084, 0.9751, 0.8117], ["O", 0.024, 0.1711, 0.7933], ["O", 0.2979, 0.9619, 0.7558], ["O", 0.7923, 0.1507, 0.6653], ["O", 0.264, 0.7092, 0.7136], ["O", 0.1358, 0.1771, 0.6736], ["O", 0.7762, 0.554, 0.905], ["O", 0.3579, 0.6554, 0.855], ["O", 0.7822, 0.3372, 0.8238], ["Dy", 0.9413, 0.8547, 0.8765], ["Dy", 0.5336, 0.9606, 0.7664], ["Dy", 0.6689, 0.0319, 0.704], ["Dy", 0.641, 0.9588, 0.9362], ["N", 0.6114, 0.859, 0.7337], ["O", 0.0655, 0.3528, 0.862], ["O", 0.513, 0.4747, 0.9578], ["O", 0.0279, 0.9622, 0.6291], ["N", 0.5404, 0.2979, 0.8534], ["Dy", 0.3302, 0.2927, 0.9364], ["Al", 0.5078, 0.455, 0.7145], ["Al", 0.1291, 0.1325, 0.8187], ["O", 0.4181, 0.6066, 0.7689], ["O", 0.2742, 0.1164, 0.9635], ["O", 0.0038, 0.5835, 0.6259], ["N", 0.3567, 0.3313, 0.7376], ["N", 0.5771, 0.7671, 0.9587], ["N", 0.4789, 0.1865, 0.7932], ["Dy", 0.3475, 0.6189, 0.9328], ["O", 0.6017, 0.7744, 0.8147], ["N", 0.1991, 0.3878, 0.9566], ["Dy", 0.2421, 0.0548, 0.6537], ["O", 0.8418, 0.5207, 0.6747], ["Dy", 0.4358, 0.1779, 0.7345], ["Dy", 0.6276, 0.6453, 0.7804], ["Dy", 0.5641, 0.0923, 0.835], ["N", 0.4617, 0.5348, 0.6836], ["N", 0.4031, 0.9046, 0.8057], ["O", 0.0558, 0.272, 0.6262], ["O", 0.626, 0.4768, 0.8051]]}, "definitions": "The barrier for holes is the channel's valence edge less the insulator's, and that for electrons is the insulator's conduction edge less the channel's. By our own rule, the glass's valence edge passes over one filled level for every 20 anions, which in oxides usually puts it 0.2 to 0.7 eV under the highest, and with nitrogen can put it further. Its conduction edge passes over up to as many empty levels that are spread over fewer than ten atoms.", "run_times": ["r²SCAN and HSE06 on the channel's crystal in our DFT code (4 atoms): 11 s on 16 vCPUs (Intel Xeon).", "melt, quench and vibrations of the glass with PET-MAD, 6 runs (99 atoms): 1,153 to 1,555 s each on 4 vCPUs (AMD EPYC).", "r²SCAN relaxation of the glass in our DFT code, 6 runs (99 atoms): 160 to 822 s each on 16 vCPUs (Intel Xeon).", "levels of the glass in our DFT code, once with HSE06 and twice with dielectric-dependent PBE0, 6 runs (99 atoms): 350 to 639 s each on 16 vCPUs (Intel Xeon).", "melt and quench of the insulator on the channel with PET-MAD, 10 runs (284 atoms): 993 to 1,616 s each on 16 vCPUs (AMD EPYC, Intel Xeon).", "r²SCAN relaxation of the stack in our DFT code, 10 runs (374 atoms): 540 to 2,486 s each on 16 vCPUs (Intel Xeon)."]}